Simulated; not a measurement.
{"material": "ZnTe/AlP₀.₁₂₅Sb₀.₈₇₅ on AlSb(110)", "family": "junctions between semiconductors of different families", "design": {"substrate": "AlSb", "face": "110", "first": "ZnTe", "second": "AlP0.125Sb0.875"}, "junction": "ZnTe/AlP₀.₁₂₅Sb₀.₈₇₅ on AlSb(110)", "substrate": "AlSb", "face": "110", "method": "VASP. Each layer is strained to the substrate's lattice and relaxed in r²SCAN+rVV10. Its band edges are HSE06's, plus the shift that spin–orbit coupling gives the valence edge in r²SCAN. A superlattice of the two, relaxed in r²SCAN, lines them up. An alloy's conduction edge is the centre of its lowest unfolded valley. Its valence edge comes from the centre of its cell's three top levels, split again by the standard three-band formula, with its parents' calculated splitting under this strain and the cell's own strength of spin–orbit coupling.", "check_against_measurements": {"summary": "Against 14 measured junctions between families, the barrier for holes missed by 0.38 eV on average and by up to 0.75. Ten have germanium or its tin alloy as one side, six of them from one laboratory, and all ten steps came out too large in size. Only two join a III–V to a II–VI, and both came out about 0.2 eV too small. The other two, with silicon and copper chloride, came out 0.6 eV too small, and silicon-rich layers were left out of these rules after that was seen. Ten were measured on (001), where the offset depends on the interface's make-up, and all were calculated on (110). Barriers for electrons missed by 0.34 on average, their changes were no better than predicting none, and the gaps weren't scored.", "properties": {"barrier for holes": {"bar": "missed, with values 0.38 eV off on average against a bar of 0.34, though its error in a change is 0.17 where predicting no change has 0.49", "least_change_taken_as_resolved": "0.65 eV"}}, "failed": {"barrier for electrons": "an error in a change of 0.34 eV, against a bar of 0.17 and 0.33 for predicting no change"}}, "limits": "The atoms are at rest and the interfaces abrupt. Each layer is taken as coherent and uniform, whether or not it could be grown so. This method's gaps are mostly too small, by up to about 0.3 eV in cubic III–V compounds, 0.5 in cubic II–VI ones and 0.9 in ZnO, so it can close a narrow gap that is really open. Real interfaces between families mix and dope each other, which is left out. Against the centre of the top levels in cells of 256 atoms, in r²SCAN without spin–orbit coupling, an alloy's valence edge was mostly within 0.04 eV, but up to 0.12 too low in alloys of very unlike anions, whose highest, partly localised level lay up to 0.18 above it. The small cell also mixes the valleys, so the conduction edge can lie 0.3 eV above the cell's lowest level, and is then uncertain by about 0.1.", "definition": "A barrier is the step in energy that a carrier meets in passing from the first layer into the second, as the mean of the superlattice's two interfaces. For electrons it is the second layer's conduction edge less the first's, and for holes the first layer's valence edge less the second's.", "barriers_eV": {"HSE06": {"electrons": -0.059, "holes": -0.462}, "HSE06 with spin–orbit coupling": {"electrons": -0.059, "holes": -0.368}}, "alignment_as_calculated": "of type I, with both carriers in the second layer, though its smaller barrier is near enough to zero for the method's error to change the type", "first_layer": {"material": "ZnTe", "cell": "four atoms", "unstrained_a_by_Vegards_law_A": 6.087, "mean_strain_in_plane_percent": 1.28, "strain_along_growth_axis_percent": -0.91, "mean_tensile_stress_in_plane_GPa": 1.2, "mean_bond_lengths_A": {"Zn–Te": 2.65}, "band_gap_eV": {"HSE06": 2.08, "HSE06 with spin–orbit coupling": 1.843}, "HSE06_valleys_above_conduction_edge_eV": {"Γ": [-0.0], "L": [0.39, 0.39, 0.56, 0.56], "Δ": [0.79, 0.79, 0.83], "X": [0.86, 0.86, 0.81]}, "r2SCAN_splitting_of_top_two_valence_bands_eV": 0.1, "structure_before_relaxing": {"cell_A": [[4.359, 0.0, 0.0], [0.0, 6.165, 0.0], [0.0, 0.0, 4.271]], "symbols": ["Zn", "Te", "Zn", "Te"], "positions_A": [[0.0, 0.0, 1.068], [0.0, 1.541, 3.204], [2.18, 3.082, 3.204], [2.18, 4.624, 1.068]]}, "structure_after_relaxing": {"cell_A": [[4.359, 0.0, 0.0], [0.0, 6.165, 0.0], [0.0, 0.0, 4.265]], "symbols": ["Zn", "Te", "Zn", "Te"], "positions_A": [[0.0, -0.011, 1.066], [-0.0, 1.552, 3.199], [2.18, 3.071, 3.199], [2.18, 4.635, 1.066]]}}, "second_layer": {"material": "AlP0.125Sb0.875", "cell": "one special quasirandom structure of 32 atoms", "unstrained_a_by_Vegards_law_A": 6.077, "mean_strain_in_plane_percent": 1.45, "strain_along_growth_axis_percent": -0.86, "mean_tensile_stress_in_plane_GPa": 1.8, "mean_bond_lengths_A": {"Al–P": 2.463, "Al–Sb": 2.679}, "band_gap_eV": {"HSE06": 1.559, "HSE06 with spin–orbit coupling": 1.416}, "HSE06_valleys_above_conduction_edge_eV": {"X": [0.02, 0.03, 0.0], "Δ": [0.02, 0.04, 0.03], "L": [0.1, 0.1, 0.3, 0.31], "Γ": [0.38]}, "splitting_of_top_two_valence_bands_from_its_parents_under_this_strain_eV": 0.123, "small_cells_own_highest_level_above_the_valence_edge_eV": 0.015, "structure_before_relaxing": {"cell_A": [[8.719, 0.0, 0.0], [0.0, 12.33, 0.0], [0.0, 0.0, 8.52]], "symbols": ["Al", "P", "Al", "Sb", "Al", "Sb", "Al", "P", "Al", "Sb", "Al", "Sb", "Al", "Sb", "Al", "Sb", "Al", "Sb", "Al", "Sb", "Al", "Sb", "Al", "Sb", "Al", "Sb", "Al", "Sb", "Al", "Sb", "Al", "Sb"], "positions_A": [[0.0, 0.0, 1.065], [0.0, 1.541, 3.195], [2.18, 3.082, 3.195], [2.18, 4.624, 1.065], [0.0, 0.0, 5.325], [0.0, 1.541, 7.455], [2.18, 3.082, 7.455], [2.18, 4.624, 5.325], [0.0, 6.165, 1.065], [0.0, 7.706, 3.195], [2.18, 9.248, 3.195], [2.18, 10.789, 1.065], [0.0, 6.165, 5.325], [0.0, 7.706, 7.455], [2.18, 9.248, 7.455], [2.18, 10.789, 5.325], [4.359, 0.0, 1.065], [4.359, 1.541, 3.195], [6.539, 3.082, 3.195], [6.539, 4.624, 1.065], [4.359, 0.0, 5.325], [4.359, 1.541, 7.455], [6.539, 3.082, 7.455], [6.539, 4.624, 5.325], [4.359, 6.165, 1.065], [4.359, 7.706, 3.195], [6.539, 9.248, 3.195], [6.539, 10.789, 1.065], [4.359, 6.165, 5.325], [4.359, 7.706, 7.455], [6.539, 9.248, 7.455], [6.539, 10.789, 5.325]]}, "structure_after_relaxing": {"cell_A": [[8.719, 0.0, 0.0], [0.0, 12.33, 0.0], [0.0, 0.0, 8.52]], "symbols": ["Al", "P", "Al", "Sb", "Al", "Sb", "Al", "P", "Al", "Sb", "Al", "Sb", "Al", "Sb", "Al", "Sb", "Al", "Sb", "Al", "Sb", "Al", "Sb", "Al", "Sb", "Al", "Sb", "Al", "Sb", "Al", "Sb", "Al", "Sb"], "positions_A": [[0.026, 0.162, 1.228], [0.035, 1.598, 3.228], [2.041, 3.075, 3.331], [2.155, 4.584, 1.083], [0.004, 0.132, 5.176], [0.028, 1.586, 7.438], [2.165, 3.198, 7.296], [2.146, 4.577, 5.287], [0.006, 6.15, 1.063], [0.024, 7.672, 3.228], [2.178, 9.237, 3.197], [2.149, 10.846, 1.092], [0.152, 6.015, 5.321], [0.025, 7.672, 7.418], [2.155, 9.272, 7.456], [2.148, 10.844, 5.302], [4.34, 0.029, 1.074], [4.343, 1.605, 3.219], [6.7, 2.949, 3.212], [6.564, 4.588, 1.101], [4.361, -0.007, 5.317], [4.324, 1.595, 7.431], [6.542, 3.071, 7.449], [6.557, 4.603, 5.297], [4.352, 6.114, 1.086], [4.332, 7.671, 3.227], [6.539, 9.203, 3.22], [6.572, 10.841, 1.091], [4.194, 5.986, 5.298], [4.332, 7.67, 7.422], [6.562, 9.237, 7.431], [6.574, 10.844, 5.302]]}}, "superlattice_before_relaxing": {"cell_A": [[8.719, 0.0, 0.0], [0.0, 12.33, 0.0], [0.0, 0.0, 34.1]], "symbols": ["Zn", "Te", "Zn", "Te", "Zn", "Te", "Zn", "Te", "Zn", "Te", "Zn", "Te", "Zn", "Te", "Zn", "Te", "Zn", "Te", "Zn", "Te", "Zn", "Te", "Zn", "Te", "Zn", "Te", "Zn", "Te", "Zn", "Te", "Zn", "Te", "Zn", "Te", "Zn", "Te", "Zn", "Te", "Zn", "Te", "Zn", "Te", "Zn", "Te", "Zn", "Te", "Zn", "Te", "Zn", "Te", "Zn", "Te", "Zn", "Te", "Zn", "Te", "Zn", "Te", "Zn", "Te", "Zn", "Te", "Zn", "Te", "Al", "P", "Al", "Sb", "Al", "Sb", "Al", "P", "Al", "Sb", "Al", "Sb", "Al", "Sb", "Al", "Sb", "Al", "Sb", "Al", "Sb", "Al", "Sb", "Al", "Sb", "Al", "Sb", "Al", "Sb", "Al", "Sb", "Al", "Sb", "Al", "P", "Al", "Sb", "Al", "Sb", "Al", "P", "Al", "Sb", "Al", "Sb", "Al", "Sb", "Al", "Sb", "Al", "Sb", "Al", "Sb", "Al", "Sb", "Al", "Sb", "Al", "Sb", "Al", "Sb", "Al", "Sb", "Al", "Sb"], "positions_A": [[8.719, 12.319, 1.066], [8.719, 1.552, 3.199], [2.18, 3.071, 3.199], [2.18, 4.635, 1.066], [8.719, 12.319, 5.331], [8.719, 1.552, 7.464], [2.18, 3.071, 7.464], [2.18, 4.635, 5.331], [8.719, 12.319, 9.596], [8.719, 1.552, 11.728], [2.18, 3.071, 11.728], [2.18, 4.635, 9.596], [8.719, 12.319, 13.861], [8.719, 1.552, 15.993], [2.18, 3.071, 15.993], [2.18, 4.635, 13.861], [8.719, 6.154, 1.066], [8.719, 7.717, 3.199], [2.18, 9.236, 3.199], [2.18, 10.8, 1.066], [8.719, 6.154, 5.331], [8.719, 7.717, 7.464], [2.18, 9.236, 7.464], [2.18, 10.8, 5.331], [8.719, 6.154, 9.596], [8.719, 7.717, 11.728], [2.18, 9.236, 11.728], [2.18, 10.8, 9.596], [8.719, 6.154, 13.861], [8.719, 7.717, 15.993], [2.18, 9.236, 15.993], [2.18, 10.8, 13.861], [4.359, 12.319, 1.066], [4.359, 1.552, 3.199], [6.539, 3.071, 3.199], [6.539, 4.635, 1.066], [4.359, 12.319, 5.331], [4.359, 1.552, 7.464], [6.539, 3.071, 7.464], [6.539, 4.635, 5.331], [4.359, 12.319, 9.596], [4.359, 1.552, 11.728], [6.539, 3.071, 11.728], [6.539, 4.635, 9.596], [4.359, 12.319, 13.861], [4.359, 1.552, 15.993], [6.539, 3.071, 15.993], [6.539, 4.635, 13.861], [4.359, 6.154, 1.066], [4.359, 7.717, 3.199], [6.539, 9.236, 3.199], [6.539, 10.8, 1.066], [4.359, 6.154, 5.331], [4.359, 7.717, 7.464], [6.539, 9.236, 7.464], [6.539, 10.8, 5.331], [4.359, 6.154, 9.596], [4.359, 7.717, 11.728], [6.539, 9.236, 11.728], [6.539, 10.8, 9.596], [4.359, 6.154, 13.861], [4.359, 7.717, 15.993], [6.539, 9.236, 15.993], [6.539, 10.8, 13.861], [0.026, 0.162, 18.288], [0.035, 1.598, 20.288], [2.041, 3.075, 20.39], [2.155, 4.584, 18.142], [0.004, 0.132, 22.236], [0.028, 1.586, 24.498], [2.165, 3.198, 24.356], [2.146, 4.577, 22.347], [0.006, 6.15, 18.123], [0.024, 7.672, 20.287], [2.178, 9.237, 20.256], [2.149, 10.846, 18.151], [0.152, 6.015, 22.381], [0.025, 7.672, 24.478], [2.155, 9.272, 24.515], [2.148, 10.844, 22.362], [4.34, 0.029, 18.134], [4.343, 1.605, 20.279], [6.7, 2.949, 20.271], [6.564, 4.588, 18.161], [4.361, 12.323, 22.376], [4.324, 1.595, 24.49], [6.542, 3.071, 24.509], [6.557, 4.603, 22.356], [4.352, 6.114, 18.145], [4.332, 7.671, 20.286], [6.539, 9.203, 20.28], [6.572, 10.841, 18.151], [4.194, 5.986, 22.358], [4.332, 7.67, 24.481], [6.562, 9.237, 24.491], [6.574, 10.844, 22.361], [0.026, 0.162, 26.808], [0.035, 1.598, 28.808], [2.041, 3.075, 28.91], [2.155, 4.584, 26.662], [0.004, 0.132, 30.756], [0.028, 1.586, 33.018], [2.165, 3.198, 32.876], [2.146, 4.577, 30.867], [0.006, 6.15, 26.643], [0.024, 7.672, 28.807], [2.178, 9.237, 28.776], [2.149, 10.846, 26.671], [0.152, 6.015, 30.901], [0.025, 7.672, 32.998], [2.155, 9.272, 33.036], [2.148, 10.844, 30.882], [4.34, 0.029, 26.654], [4.343, 1.605, 28.799], [6.7, 2.949, 28.792], [6.564, 4.588, 26.681], [4.361, 12.323, 30.896], [4.324, 1.595, 33.01], [6.542, 3.071, 33.029], [6.557, 4.603, 30.876], [4.352, 6.114, 26.665], [4.332, 7.671, 28.806], [6.539, 9.203, 28.8], [6.572, 10.841, 26.671], [4.194, 5.986, 30.878], [4.332, 7.67, 33.001], [6.562, 9.237, 33.011], [6.574, 10.844, 30.881]]}, "superlattice_after_relaxing": {"cell_A": [[8.719, 0.0, 0.0], [0.0, 12.33, 0.0], [0.0, 0.0, 34.1]], "symbols": ["Zn", "Te", "Zn", "Te", "Zn", "Te", "Zn", "Te", "Zn", "Te", "Zn", "Te", "Zn", "Te", "Zn", "Te", "Zn", "Te", "Zn", "Te", "Zn", "Te", "Zn", "Te", "Zn", "Te", "Zn", "Te", "Zn", "Te", "Zn", "Te", "Zn", "Te", "Zn", "Te", "Zn", "Te", "Zn", "Te", "Zn", "Te", "Zn", "Te", "Zn", "Te", "Zn", "Te", "Zn", "Te", "Zn", "Te", "Zn", "Te", "Zn", "Te", "Zn", "Te", "Zn", "Te", "Zn", "Te", "Zn", "Te", "Al", "P", "Al", "Sb", "Al", "Sb", "Al", "P", "Al", "Sb", "Al", "Sb", "Al", "Sb", "Al", "Sb", "Al", "Sb", "Al", "Sb", "Al", "Sb", "Al", "Sb", "Al", "Sb", "Al", "Sb", "Al", "Sb", "Al", "Sb", "Al", "P", "Al", "Sb", "Al", "Sb", "Al", "P", "Al", "Sb", "Al", "Sb", "Al", "Sb", "Al", "Sb", "Al", "Sb", "Al", "Sb", "Al", "Sb", "Al", "Sb", "Al", "Sb", "Al", "Sb", "Al", "Sb", "Al", "Sb"], "positions_A": [[8.731, 12.34, 0.926], [8.714, 1.471, 3.161], [2.178, 2.989, 3.149], [2.181, 4.611, 1.02], [8.719, 12.272, 5.32], [8.72, 1.496, 7.468], [2.178, 3.023, 7.446], [2.177, 4.568, 5.288], [8.72, 12.274, 9.617], [8.721, 1.495, 11.772], [2.182, 3.025, 11.74], [2.18, 4.576, 9.591], [8.722, 12.235, 13.902], [8.717, 1.506, 16.047], [2.178, 3.063, 16.084], [2.187, 4.571, 13.888], [8.72, 6.167, 1.037], [8.712, 7.662, 3.218], [2.177, 9.164, 3.213], [2.181, 10.76, 1.088], [8.717, 6.095, 5.335], [8.719, 7.66, 7.466], [2.178, 9.183, 7.465], [2.177, 10.745, 5.33], [8.72, 6.097, 9.593], [8.722, 7.656, 11.726], [2.18, 9.178, 11.72], [2.179, 10.748, 9.595], [8.722, 6.082, 13.847], [8.719, 7.699, 15.959], [2.168, 9.281, 16.072], [2.185, 10.727, 13.85], [4.342, 12.354, 0.983], [4.36, 1.477, 3.203], [6.537, 2.993, 3.207], [6.531, 4.617, 1.107], [4.356, 12.265, 5.338], [4.357, 1.5, 7.466], [6.54, 3.016, 7.465], [6.539, 4.571, 5.328], [4.359, 12.269, 9.596], [4.36, 1.498, 11.732], [6.54, 3.018, 11.727], [6.54, 4.577, 9.593], [4.361, 12.241, 13.845], [4.367, 1.51, 15.961], [6.547, 3.075, 16.027], [6.537, 4.579, 13.849], [4.351, 6.195, 0.997], [4.361, 7.661, 3.204], [6.537, 9.188, 3.187], [6.533, 10.757, 1.025], [4.358, 6.095, 5.328], [4.358, 7.659, 7.466], [6.54, 9.185, 7.459], [6.539, 10.749, 5.321], [4.36, 6.099, 9.602], [4.36, 7.658, 11.742], [6.542, 9.178, 11.728], [6.54, 10.747, 9.596], [4.361, 6.107, 13.886], [4.367, 7.701, 16.03], [6.561, 9.302, 16.104], [6.539, 10.727, 13.863], [0.018, 0.162, 18.388], [0.036, 1.664, 20.316], [2.038, 3.148, 20.434], [2.152, 4.599, 18.183], [0.003, 0.182, 22.249], [0.026, 1.643, 24.496], [2.165, 3.251, 24.375], [2.147, 4.637, 22.382], [0.003, 6.153, 18.13], [0.028, 7.722, 20.265], [2.178, 9.302, 20.244], [2.144, 10.885, 18.125], [0.154, 6.071, 22.373], [0.024, 7.729, 24.472], [2.156, 9.325, 24.52], [2.149, 10.893, 22.363], [4.354, 0.022, 18.191], [4.34, 1.676, 20.271], [6.704, 3.017, 20.272], [6.571, 4.597, 18.118], [4.36, 12.378, 22.363], [4.324, 1.646, 24.484], [6.54, 3.127, 24.512], [6.556, 4.662, 22.361], [4.362, 6.097, 18.189], [4.33, 7.723, 20.278], [6.541, 9.25, 20.3], [6.582, 10.881, 18.189], [4.191, 6.043, 22.358], [4.332, 7.727, 24.477], [6.561, 9.29, 24.501], [6.573, 10.894, 22.377], [0.023, 0.211, 26.789], [0.032, 1.655, 28.768], [2.04, 3.123, 28.895], [2.155, 4.646, 26.667], [0.001, 0.209, 30.713], [0.03, 1.626, 32.967], [2.171, 3.215, 32.815], [2.143, 4.63, 30.849], [0.004, 6.209, 26.641], [0.022, 7.728, 28.808], [2.177, 9.296, 28.792], [2.148, 10.898, 26.678], [0.154, 6.074, 30.904], [0.028, 7.678, 33.034], [2.163, 9.253, 32.983], [2.143, 10.914, 30.897], [4.34, 0.079, 26.648], [4.343, 1.654, 28.792], [6.7, 3.003, 28.795], [6.562, 4.645, 26.686], [4.36, 12.393, 30.905], [4.319, 1.633, 33.041], [6.537, 3.088, 33.012], [6.558, 4.657, 30.888], [4.353, 6.173, 26.656], [4.331, 7.727, 28.795], [6.536, 9.261, 28.809], [6.569, 10.891, 26.677], [4.19, 6.032, 30.854], [4.327, 7.687, 32.971], [6.552, 9.196, 32.927], [6.576, 10.911, 30.887]]}, "run_times": ["r²SCAN+rVV10 relaxation of a strained layer in VASP, 2 runs (4 to 32 atoms): 139 to 1,872 s each on 16 vCPUs (AMD EPYC).", "r²SCAN and HSE06 levels of a strained layer in VASP, 2 runs (4 to 32 atoms): 174 to 687 s each on 16 vCPUs (AMD EPYC).", "r²SCAN levels of a strained layer, without and with spin–orbit coupling, in VASP, 2 runs (4 to 32 atoms): 63 to 733 s each on 16 vCPUs (AMD EPYC).", "r²SCAN relaxation of the superlattice in VASP (128 atoms): 1,468 s on 60 vCPUs (Intel Xeon)."]}